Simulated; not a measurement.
{"formula": "YAg6F12", "space_group": "R-3", "property": "electric field gradients and quadrupole couplings", "method": {"name": "r²SCAN", "program": "dft", "known_error": "In our tests on 74 crystals, none a known magnet or with a U, 83 quadrupole couplings lay typically 10% from the measured ones, but small ones can be far off, and in four salts with nearly degenerate d orbitals Fe's Mössbauer splittings were mostly 1.6 to 3 times too large."}, "notes": ["The gradients are for atoms at rest. Vzz is the tensor's principal value of largest size. A site's number counts its element's sites in the structure's order.", "The gradients are those of the magnetic state, whose order, uneven filling of the orbitals or slight distortion can give a site a gradient or an asymmetry that the structure's symmetry forbids. Where it makes a site's atoms differ, the largest is given.", "The remaining notes are on the crystal's structure and ground state.", "Without a U, r²SCAN can turn an insulating oxide or halide with moments into a metal.", "r²SCAN can give a metal moments that are too large, or that the real one lacks, and can choose the wrong order."], "caution": "Some of these results are doubtful; see the notes after them.", "structure": {"cell": {"a": 10.34, "c": 9.4}, "sites": [["Ag", "18f", 0.0383, 0.2513, 0.6462], ["Y", "3a", 0, 0, 0], ["F", "18f", 0.0103, 0.227, 0.3976], ["F", "18f", 0.0333, 0.1906, 0.8755]], "relaxed_in": "r²SCAN", "starting_structure": "a calculated one from the Alexandria database"}, "values": {"sites": {"Ag": {"Vzz_1e21_V_per_m2": 6.64, "asymmetry": 0.51, "Vzz_axis": "at right angles to c (towards a neighbouring F)"}, "Y": {"Vzz_1e21_V_per_m2": 4.04, "asymmetry": 0.0}, "F1": {"Vzz_1e21_V_per_m2": 7.43, "asymmetry": 0.57}, "F2": {"Vzz_1e21_V_per_m2": 4.31, "asymmetry": 0.53}}}, "ground_state": {"method": "r²SCAN", "program": "dft", "energy_above_hull_meV_per_atom": 48, "magnetic_order": "ferromagnetic"}, "notes_on_the_results": {"notes": ["By Löwdin's projections, Ag's d orbitals hold 9.64 electrons, and dxy + dx²−y² − (dxz + dyz)/2 − dz² is +0.24, with z along the axis of Vzz. These counts move charge from anions to cations, so they compare only between sites with like neighbours, and to about 0.03 electron. A positive imbalance makes Vzz more positive, but uneven p orbitals, which aren't counted, often outweigh it.", "At Y, F1 and F2, a coarser mesh of k-points may change the gradient by up to a quarter, or by 0.04 × 10²¹ V/m² where it is small."]}, "run_times": {"this_property": ["r²SCAN single point with electric field gradients, 2 runs (19 atoms, spin-polarised): 33 s (325 k-points) and 86 s (800 k-points) on 16 vCPUs (AMD EPYC).", "r²SCAN single point (19 atoms, 8×8×8 k-mesh, spin-polarised): 64 s on 16 vCPUs (AMD EPYC).", "Together these used 49 vCPU-minutes."]}}